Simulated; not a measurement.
{"property": "hyperfine couplings of a paramagnetic defect, as ESR and ENDOR would see them", "host": "silicon", "formula": "Si", "defect": "B on a site of Si next to S on a site of Si", "symbol": "B_Si–S_Si", "charge": 0, "spin_S": "1/2", "method": "Every coupling is calculated by DFT, and not measured, in the plane-wave PAW program VASP 6.6.1 (a patched build), with the tensors as in Szász, Hornos, Marsman and Gali (Phys. Rev. B 88, 075202). Each is under its method's name: the screened hybrid HSE06; DD-PBE0, an unscreened hybrid with a share of 1/ε∞ = 0.089 of exact exchange (with ε∞ from HSE06 in our DFT code); the meta-GGA r²SCAN; or the GGA PBEsol. With less exact exchange a trapped carrier tends to spread further. The cell has 216 sites, on r²SCAN's lattice from our DFT code, with the Γ point alone, a cutoff of 400 eV and the PAW files B, S_GW and Si_GW. The starting structure and the spin came from an earlier search over sites, shapes and spins, in r²SCAN and HSE06 in our DFT code. HSE06 relaxed it at that spin, aiming at forces under 0.05 eV/Å. Each method was then made self-consistent at that one structure and spin, from HSE06's orbitals. To show the one k-point's error, which is probably smaller in the hybrids, PBEsol was also run on a 2×2×2 Monkhorst–Pack mesh. The contact term includes VASP's perturbative term for the core's polarisation at B, which VASP finds with a GGA's potential in every method. It leaves out the frozen core's polarisation at S and Si. The calculation is scalar-relativistic, with no spin–orbit coupling, and so has no g shift and no orbital term. It has no vibrations either. Nuclear spins, moments and abundances are from EasySpin's table, after Stone (IAEA INDC(NDS)-0658 and 0650).", "lab_check": "For nuclei other than transition-metal guests' own, the method passed its check against 73 measured couplings of 45 centres: HSE06's median error in a coupling's size was 7%, with 65 within 30%. DD-PBE0's was 7%, r²SCAN's 10% and PBEsol's 19%. HSE06's median error in 16 measured quadrupole couplings' sizes was 8%, and 58 of 71 centres had the point group of their source's model. Signs weren't checked, and many of the measured values were read from abstracts or from others' tables. Another 8 measured centres have no finished calculation.", "known_error": "In tests in HSE06 on a few centres, the largest coupling of the atom with the most spin changed by up to 7% in a cell twice as large (5 centres, in SiC, AlN, Si₃N₄ and HfO₂), by up to 3% with a higher cutoff and finer grids (9 centres), and by under 1% when relaxed further (10). In the first two of those tests, weaker couplings changed by up to 11% and 6%. All of those were at the Γ point. For five more centres in smaller cells of InGaZnO₄, In₂O₃ and ZnO, three of them at a mean-value point, the higher cutoff and finer grids changed none by over 4%. In narrower gaps the spin reaches further, and the errors are larger: for Se⁺ in Si, in PBEsol, 512 sites on a mesh changed the nearest Si's coupling by about 20%, and a weaker one by over a factor of two. Each PAW file was tested on a few small radicals or free ions, against all-electron X2C in PySCF in the same functional, with the coupling's operator by our own code. Each isotope below has VASP's error in a for the worst test with s-like spin, and for the worst with pure p or d spin, whose a comes from polarisation alone, where there was such a test. Those errors are percentages of the all-electron HSE06 value, and a positive one lies on the side away from zero. With p or d spin, much of r²SCAN's and PBEsol's difference from HSE06 in a is this error in the core's treatment, so b and the atoms' spins compare the functionals more fairly. The field gradients weren't tested in that way. Quadrupole couplings of B, Zn, Ga, Ge and In may be somewhat off. Searching 61 defects again, with three times the random moves, found a lower state at 7 of their 183 stable charges (4%).", "definitions": "Couplings are for H = S·A·I, with the state's whole spin S, and include the sign of the isotope's magnetic moment. The isotropic part a is the contact term. The axial part b is half of the dipolar principal value of largest size, so an axial tensor has a + 2b along its axis and a − b across it. At g = 2, 28.0 MHz splits a line by 1 mT. Vzz is the electric field gradient's principal value of largest size, and η is |Vxx − Vyy|/|Vzz|. In the methods other than HSE06, b and Vzz are from the principal values whose axes lie nearest to HSE06's. An atom's spin is the net spin, in electrons, of all the space that is nearer to it than to any other atom, so a vacancy's is shared among its neighbours. The parts by angular momentum are those within its PAW sphere, which misses much of a diffuse orbital and can take in some of a neighbour's. Places are in Å from the defect's middle. They and the axes are in the Cartesian frame of the primitive cell below. A small v is a vacancy.", "notes": ["In HSE06 14% of the net spin lies on the half of the cell's atoms that are furthest from the defect and from its main spins, so its couplings probably depend on the cell's size."], "structure_in_HSE06": {"in_words": "One B lies 0.55 Å from a 4-fold site of Si, with 3 Si at 2.02 Å. One S lies on a 4-fold site of Si, with 3 Si at 2.32 to 2.33 Å. Those two atoms are 3.06 Å apart.", "atoms_as_element_x_y_z_spin": ["B -0.88 0.89 0.88 0.29", "S 0.88 -0.89 -0.88 0.02", "Si -1.84 -0.61 1.84 0.01", "Si 0.62 1.84 1.84 0.01", "Si -1.84 1.84 -0.62 0.01", "Si 2.19 0.52 -2.19 0.04", "Si 2.20 -2.20 0.51 0.04", "Si -0.52 -2.20 -2.20 0.04"]}, "spin_on_all_atoms_by_element": {"HSE06": {"B": 0.29, "S": 0.03, "Si": 0.69}, "DD-PBE0": {"B": 0.24, "S": 0.03, "Si": 0.73}, "r²SCAN": {"B": 0.28, "S": 0.02, "Si": 0.69}, "PBEsol": {"B": 0.17, "S": 0.03, "Si": 0.8}, "PBEsol on the mesh": {"B": 0.22, "S": 0.03, "Si": 0.76}}, "isotopes": {"³³S": {"I": "3/2", "γ/2π_MHz/T": 3.272, "Q_barn": -0.0678, "natural_abundance_percent": 0.76, "tests_on_radicals": {"with s-like spin": {"all_electron_a_in_HSE06_MHz": 230, "VASP's_error_percent": {"HSE06": 1, "r²SCAN": -3, "PBEsol": 3}}, "with pure p spin": {"all_electron_a_in_HSE06_MHz": 34.3, "VASP's_error_percent": {"HSE06": -1, "r²SCAN": -18, "PBEsol": 18}}, "VASP's_error_in_b_in_HSE06_percent": 0}}, "¹¹B": {"I": "3/2", "γ/2π_MHz/T": 13.663, "Q_barn": 0.04059, "natural_abundance_percent": 80.1, "tests_on_radicals": {"with s-like spin": {"all_electron_a_in_HSE06_MHz": 375, "VASP's_error_percent": {"HSE06": 1, "r²SCAN": 2, "PBEsol": 4}}, "with pure p spin": {"all_electron_a_in_HSE06_MHz": -22.0, "VASP's_error_percent": {"HSE06": 99, "r²SCAN": -81, "PBEsol": 5}}, "VASP's_error_in_b_in_HSE06_percent": 2}}, "²⁹Si": {"I": "1/2", "γ/2π_MHz/T": -8.465, "natural_abundance_percent": 4.6832, "tests_on_radicals": {"with s-like spin": {"all_electron_a_in_HSE06_MHz": -416, "VASP's_error_percent": {"HSE06": 1, "r²SCAN": -5, "PBEsol": 2}}, "with pure p spin": {"all_electron_a_in_HSE06_MHz": -145, "VASP's_error_percent": {"HSE06": 3, "r²SCAN": -15, "PBEsol": 8}}, "VASP's_error_in_b_in_HSE06_percent": -1}}}, "about_the_shells": "No symmetry was imposed on the runs. The approximate point group has those of the crystal's operations that keep the nearby atoms within 0.07 Å (0.2 Å in a flexible network, if its bonds match), and the main spins and their couplings within 15%, in HSE06 or on a mesh if one was run. Spins and tensors are averaged over it, since the supercell and its k-point often have less symmetry than the defect. Where they split like nuclei by more than that, the group found is too low. A shell is the nuclei of one element that lie about as far from the defect's middle and whose principal values match within about 5% of the largest, by symmetry or by chance. Its values are their mean, and its place, neighbours and axis are those of one of them. Only the defect's own atoms, those with the most spin and the most strongly coupled are given, and none that lies nearly as close to the defect's image in the next cell. The values are for one frozen structure, whose spin can be gathered on fewer atoms than ESR finds. A real centre that hops or tunnels between like distortions shows their average, and one on another of the host's sites may differ.", "approximate_point_group": "C3v", "shells": [{"nucleus": "³³S", "count": 1, "role": "the defect's own", "place_Å": "0.88 -0.89 -0.88", "from_the_nearest_atom_with_the_most_spin_Å": 3.06, "neighbours": "3 Si at 2.32 to 2.33 Å", "spin_on_each_atom": {"HSE06": 0.025, "DD-PBE0": 0.027, "r²SCAN": 0.024, "PBEsol": 0.03, "PBEsol on the mesh": 0.029}, "spin_in_its_sphere_in_HSE06": {"s": 0.025, "p": -0.009}, "isotropic_a_MHz": {"HSE06": 144, "DD-PBE0": 144, "r²SCAN": 143, "PBEsol": 135, "PBEsol on the mesh": 133}, "axial_b_MHz": {"HSE06": -0.73, "DD-PBE0": -0.41, "r²SCAN": -0.33, "PBEsol": -0.09, "PBEsol on the mesh": -0.31}, "principal_values_in_HSE06_MHz": [145, 145, 143], "axis_of_b_in_HSE06": "0.58 -0.58 -0.58", "quadrupole_coupling_eQVzz/h_MHz": {"HSE06": 20.4, "DD-PBE0": 19.9, "r²SCAN": 20.0, "PBEsol": 19.0, "PBEsol on the mesh": 18.8}, "η_in_HSE06": 0.0}, {"nucleus": "¹¹B", "count": 1, "role": "the defect's own and the one with the most spin in HSE06", "place_Å": "-0.88 0.89 0.88", "neighbours": "3 Si at 2.02 Å", "spin_on_each_atom": {"HSE06": 0.291, "DD-PBE0": 0.242, "r²SCAN": 0.285, "PBEsol": 0.173, "PBEsol on the mesh": 0.216}, "spin_in_its_sphere_in_HSE06": {"s": 0.011, "p": 0.118}, "isotropic_a_MHz": {"HSE06": 28.2, "DD-PBE0": 25.2, "r²SCAN": 53.2, "PBEsol": 19.6, "PBEsol on the mesh": 22.9}, "core's_part_of_a_in_HSE06_MHz": -20.0, "axial_b_MHz": {"HSE06": 14.8, "DD-PBE0": 12.7, "r²SCAN": 15.2, "PBEsol": 8.88, "PBEsol on the mesh": 11.2}, "principal_values_in_HSE06_MHz": [57.7, 13.4, 13.4], "axis_of_b_in_HSE06": "0.58 -0.58 -0.58", "quadrupole_coupling_eQVzz/h_MHz": {"HSE06": 3.17, "DD-PBE0": 3.22, "r²SCAN": 3.06, "PBEsol": 3.24, "PBEsol on the mesh": 3.02}, "η_in_HSE06": 0.0}, {"nucleus": "²⁹Si", "count": 3, "place_Å": "-0.58 3.28 3.29", "from_the_nearest_atom_with_the_most_spin_Å": 3.41, "neighbours": "4 Si at 2.35 to 2.36 Å", "spin_on_each_atom": {"HSE06": 0.021, "DD-PBE0": 0.02, "r²SCAN": 0.02, "PBEsol": 0.018, "PBEsol on the mesh": 0.018}, "spin_in_its_sphere_in_HSE06": {"s": 0.004, "p": 0.003, "d": 0.001}, "isotropic_a_MHz": {"HSE06": -35.8, "DD-PBE0": -30.1, "r²SCAN": -33.6, "PBEsol": -23.0, "PBEsol on the mesh": -24.0}, "axial_b_MHz": {"HSE06": -1.78, "DD-PBE0": -1.58, "r²SCAN": -1.77, "PBEsol": -1.36, "PBEsol on the mesh": -1.36}, "principal_values_in_HSE06_MHz": [-39.4, -35.1, -33.0], "axis_of_b_in_HSE06": "0.89 -0.33 -0.33"}, {"nucleus": "²⁹Si", "count": 3, "place_Å": "0.78 4.65 4.65", "from_the_nearest_atom_with_the_most_spin_Å": 5.58, "neighbours": "4 Si at 2.35 to 2.36 Å", "spin_on_each_atom": {"HSE06": 0.013, "DD-PBE0": 0.011, "r²SCAN": 0.013, "PBEsol": 0.01, "PBEsol on the mesh": 0.012}, "spin_in_its_sphere_in_HSE06": {"s": 0.003, "p": 0.003}, "isotropic_a_MHz": {"HSE06": -27.4, "DD-PBE0": -24.4, "r²SCAN": -25.3, "PBEsol": -21.6, "PBEsol on the mesh": -22.0}, "axial_b_MHz": {"HSE06": -1.03, "DD-PBE0": -0.89, "r²SCAN": -0.99, "PBEsol": -0.7, "PBEsol on the mesh": -0.96}, "principal_values_in_HSE06_MHz": [-29.4, -26.4, -26.3], "axis_of_b_in_HSE06": "0.65 0.54 0.54"}, {"nucleus": "²⁹Si", "count": 3, "place_Å": "0.62 1.84 1.84", "from_the_nearest_atom_with_the_most_spin_Å": 2.02, "neighbours": "1 B at 2.02 Å and 3 Si at 2.36 to 2.38 Å", "spin_on_each_atom": {"HSE06": 0.013, "DD-PBE0": 0.012, "r²SCAN": 0.008, "PBEsol": 0.011, "PBEsol on the mesh": 0.014}, "spin_in_its_sphere_in_HSE06": {"s": -0.002, "p": -0.006, "d": 0.006}, "isotropic_a_MHz": {"HSE06": 16.9, "DD-PBE0": 12.3, "r²SCAN": 17.0, "PBEsol": 8.2, "PBEsol on the mesh": 8.92}, "axial_b_MHz": {"HSE06": 0.32, "DD-PBE0": 0.23, "r²SCAN": 0.37, "PBEsol": 0.12, "PBEsol on the mesh": 0.16}, "principal_values_in_HSE06_MHz": [17.5, 16.8, 16.3]}, {"nucleus": "²⁹Si", "count": 3, "caution": "Some of these results are doubtful; see the notes after them.", "place_Å": "0.79 7.37 7.37", "from_the_nearest_atom_with_the_most_spin_Å": 9.33, "neighbours": "4 Si at 2.36 Å", "spin_on_each_atom": {"HSE06": 0.004, "DD-PBE0": 0.004, "r²SCAN": 0.004, "PBEsol": 0.005, "PBEsol on the mesh": 0.004}, "spin_in_its_sphere_in_HSE06": {"s": 0.002}, "isotropic_a_MHz": {"HSE06": -16.9, "DD-PBE0": -18.4, "r²SCAN": -17.5, "PBEsol": -18.5, "PBEsol on the mesh": -5.08}, "axial_b_MHz": {"HSE06": -0.15, "DD-PBE0": -0.13, "r²SCAN": -0.2, "PBEsol": -0.09, "PBEsol on the mesh": -0.15}, "principal_values_in_HSE06_MHz": [-17.2, -16.9, -16.6], "axis_of_b_in_HSE06": "0.98 0.15 0.15", "notes_on_the_results": {"caution": ["Between the one k-point and the mesh, PBEsol differs by over a third in this shell's largest hyperfine coupling, so every method is rough there."]}}, {"nucleus": "²⁹Si", "count": 3, "place_Å": "-0.52 -2.20 -2.20", "from_the_nearest_atom_with_the_most_spin_Å": 4.37, "neighbours": "1 S at 2.33 Å and 3 Si at 2.34 to 2.37 Å", "spin_on_each_atom": {"HSE06": 0.042, "DD-PBE0": 0.047, "r²SCAN": 0.046, "PBEsol": 0.048, "PBEsol on the mesh": 0.044}, "spin_in_its_sphere_in_HSE06": {"s": 0.001, "p": 0.012, "d": 0.001}, "isotropic_a_MHz": {"PBEsol": -5.55, "PBEsol on the mesh": -9.44}, "axial_b_MHz": {"HSE06": -3.97, "DD-PBE0": -4.48, "r²SCAN": -4.42, "PBEsol": -4.5, "PBEsol on the mesh": -4.25}, "principal_values_in_HSE06_MHz": [-11.7, 0.24, 0.15], "axis_of_b_in_HSE06": "0.66 0.53 0.53"}, {"nucleus": "²⁹Si", "count": 6, "place_Å": "-3.23 -2.08 0.59", "from_the_nearest_atom_with_the_most_spin_Å": 3.79, "neighbours": "4 Si at 2.35 to 2.38 Å", "spin_on_each_atom": {"HSE06": 0.011, "DD-PBE0": 0.011, "r²SCAN": 0.012, "PBEsol": 0.011, "PBEsol on the mesh": 0.011}, "spin_in_its_sphere_in_HSE06": {"s": 0.001, "p": 0.002}, "isotropic_a_MHz": {"HSE06": -9.5, "DD-PBE0": -7.87, "r²SCAN": -9.59, "PBEsol": -5.67, "PBEsol on the mesh": -7.44}, "axial_b_MHz": {"HSE06": -0.97, "DD-PBE0": -0.9, "r²SCAN": -1.08, "PBEsol": -0.77, "PBEsol on the mesh": -0.84}, "principal_values_in_HSE06_MHz": [-11.4, -8.64, -8.43], "axis_of_b_in_HSE06": "0.71 -0.11 0.70"}], "agreement_between_methods": {"about": "Each is against HSE06. The overlap is 1 − Σ|s − s′|/Σ(|s| + |s′|) over all atoms, and is 1 where their spins are the same. The counts and the mean are over the shells above that have a principal value of 5 MHz or more in HSE06, and the mean is of the changes' sizes, in the principal value whose axis lies nearest to that of HSE06's largest.", "DD-PBE0": {"overlap_of_the_atoms'_spins": 0.94, "shells_with_the_same_sign_of_a": "8 of 8", "same_strongest_shell": true, "mean_change_in_the_largest_principal_value_percent": 13}, "r²SCAN": {"overlap_of_the_atoms'_spins": 0.97, "shells_with_the_same_sign_of_a": "8 of 8", "same_strongest_shell": true, "mean_change_in_the_largest_principal_value_percent": 14}, "PBEsol": {"overlap_of_the_atoms'_spins": 0.85, "shells_with_the_same_sign_of_a": "8 of 8", "same_strongest_shell": true, "mean_change_in_the_largest_principal_value_percent": 27}}, "host_crystal": {"space_group": "Fd-3m", "primitive_cell_Å": ["0.0000 2.7221 -2.7221", "-2.7221 -2.7221 0.0000", "0.0000 2.7221 2.7221"], "supercell_matrix": [[-3, -6, -3], [-3, 0, 3], [-3, 0, -3]], "nearest_image_Å": 16.3}, "run_times": ["a rough start in PBEsol or PBEsol+U, an HSE06 relaxation, and the couplings in HSE06 and then in the three other methods, and in PBEsol on a mesh, in VASP (216 atoms): 5,802 s on 32 vCPUs (AMD EPYC)."]}